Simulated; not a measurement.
{"material": "Tl on GaSb(001)", "family": "semiconductors under one contact", "design": {"semiconductor": "GaSb", "face": "(001)", "contact": "Tl"}, "name": "Tl on GaSb(001)", "semiconductor": "GaSb", "semiconductor_face": "(001)", "contact": "Tl", "contact_structure": "hcp", "contact_space_group": "P6_3/mmc", "spin": "none, so any magnetic order is left out", "terminating_element": null, "segregated_element": null, "method": "Periodic cells of alternating semiconductor and contact, each with two interfaces and its own orientation of the contact, which takes the strain. The learned potential PET-MAD chose each cell's endings and arrangement. Our DFT code then relaxed all but the semiconductor's middle in r²SCAN (PAW, 480 eV). A barrier joins r²SCAN's Fermi level to the bulk's HSE06 band edges through the electrostatic potential in that middle, with spin–orbit coupling in the valence edge. It and the interface energy are means of the cell's two interfaces. The interface energy is against the bulk semiconductor and the strained contact, whose strain energy is the learned potential's, at the chemical potentials given, which are in the middle of any range that is left free, and against the pure element for any added atoms. That with no reservoir has each cell at the potentials that favour it least, of those that the two crystals allow. A relaxation has settled once its forces are under 0.12 eV/Å and the next step promises under 0.03 eV, or once they are under 0.35 eV/Å and two steps have gained under 0.03 eV.", "check_against_measurements": {"summary": "The calculated electron barriers were compared with 84 published values, for cleanly laid metals and a few silicides on 16 semiconductors, and their difference between two semiconductors under one contact was 0.42 eV off (root mean square), or 0.38 eV without two partly finished cases. Diamond, SiC, GaN and ZnO were then set aside, as their barriers had been 0.6 to 1.2 eV off in separate checks of changing the contact, and on the other eleven it was 0.30 eV off, against 0.58 eV for predicting none, with barriers that were 0.16 eV too low on average, and nearly 0.4 eV on ZnS, ZnTe and CdTe. The difference between two contacts on one III–V crystal was worse than predicting none, and so was that between two nitrides or other such compounds on Si or Ge. On Ge, counting a later comparison, six of the seven contacts that were calculated under 0.35 eV measure 0.49 to 0.60. The ordered alloys, InAs, GaSb, AlSb, AlP, BP, BAs, BeTe, CdSe, the polar faces of CdS, compound contacts on any of these but Si and Ge, hole barriers, interface energies and the effect of changing the face are unchecked.", "properties": {"electron barrier": {"bar": "missed, with an error in a change of 0.42 eV, against a bar of 0.40 and 1.50 for predicting no change, once two partly finished cases are counted", "least_change_taken_as_resolved": "0.45 eV"}}, "failed": {"a barrier's change between two contacts on one III–V crystal": "an error in a change of 0.22 eV, against a bar of 0.40 and 0.17 for predicting no change", "a barrier's change between two nitrides or other such compounds on Si or Ge": "an error in a change of 0.36 eV, against a bar of 0.40 and 0.26 for predicting no change"}}, "notes": ["every interface is clean and at 0 K; the search lets the outer 3 to 4 Å of each crystal mix, which for a reactive metal can take up most or all of the contact, as that may be only 11 Å thick", "the search is short and can miss the lowest arrangement, and the barriers have no image lowering or band bending", "the k-mesh is shifted to leave out the zone's centre, so states at a band's very edge aren't sampled; a negative barrier means that the Fermi level lies in the band, and its size is rough", "VASP supplied the band edges' small steps from the k-mesh to the true extrema, and the spin–orbit shift"], "caution": "Some of these results are doubtful; see the notes after them.", "electron_barrier_eV": 0.51, "hole_barrier_eV": 0.03, "hse06_band_gap_eV": 0.54, "interface_energy_J_per_m2": 0.47, "interface_energy_with_no_reservoir_J_per_m2": 0.6, "values_are": "means over the cells", "cells_without_a_result": 0, "barrier_standard_error_eV": 0.1, "barrier_standard_error_is": "from the 0.14 eV by which such a contact's cells usually scatter", "chemical_potentials_against_the_elements_eV": {"Ga": -0.23, "Sb": -0.23, "Tl": 0.0}, "cells": [{"contact_face": "(0001)", "contact_strains_percent": [4.1, 0.2], "area_angstrom2": 56.4, "formula": "Ga24Sb29Tl26", "electron_barrier_eV": 0.5, "hole_barrier_eV": 0.03, "interface_energy_J_per_m2": 0.42, "k_mesh": [6, 4, 1], "largest_force_eV_per_angstrom": 0.073, "relaxation_settled": true, "thickest_mixed_layer_angstrom": 0.0, "contact_atoms": 26, "contact_atoms_over_3.6_angstrom_from_the_semiconductors": 20, "structure_from_the_learned_potential": {"lattice_angstrom": [[4.336, 4.336, 0.0], [-8.672, 4.336, 0.0], [-3.785, 0.565, 42.284]], "species": ["Tl", "Tl", "Tl", "Tl", "Tl", "Tl", "Tl", "Tl", "Sb", "Sb", "Sb", "Sb", "Ga", "Ga", "Ga", "Sb", "Sb", "Sb", "Ga", "Ga", "Ga", "Sb", "Sb", "Sb", "Ga", "Ga", "Ga", "Sb", "Sb", "Sb", "Ga", "Ga", "Ga", "Sb", "Sb", "Sb", "Ga", "Ga", "Ga", "Sb", "Sb", "Sb", "Ga", "Ga", "Ga", "Sb", "Sb", "Sb", "Ga", "Ga", "Ga", "Sb", "Sb", "Sb", "Ga", "Ga", "Ga", "Sb", "Sb", "Sb", "Sb", "Tl", "Tl", "Tl", "Tl", "Tl", "Tl", "Tl", "Tl", "Tl", "Tl", "Tl", "Tl", "Tl", "Tl", "Tl", "Tl", "Tl", "Tl"], "cartesian_positions_angstrom": [[-0.52, 0.575, -17.964], [0.486, 3.792, -17.952], [-2.219, 6.491, -17.72], [-5.559, 5.748, -17.749], [-3.198, 2.864, -17.74], [-7.472, 4.336, -15.195], [-1.192, 4.34, -15.193], [2.17, 4.335, -14.758], [-4.33, 4.351, -14.68], [0.004, 2.169, -13.214], [-4.331, 6.666, -13.048], [-0.003, 6.362, -13.058], [2.101, 2.182, -11.544], [-2.101, 2.163, -11.553], [-2.165, 6.506, -11.484], [2.17, 4.344, -9.983], [-2.166, 4.321, -9.978], [-6.501, 4.355, -9.979], [0.003, 4.341, -8.443], [4.336, 4.334, -8.443], [-4.334, 4.338, -8.441], [-4.333, 6.506, -6.901], [-0.0, 2.169, -6.905], [-0.001, 6.506, -6.902], [-2.168, 2.168, -5.366], [-2.168, 6.504, -5.366], [2.168, 2.168, -5.366], [-2.168, 4.336, -3.833], [-6.504, 4.336, -3.833], [2.168, 4.336, -3.833], [4.336, 4.336, -2.3], [0.0, 4.336, -2.3], [-4.336, 4.336, -2.3], [0.0, 2.168, -0.766], [0.0, 6.504, -0.766], [-4.336, 6.504, -0.766], [-2.168, 6.504, 0.766], [2.168, 2.168, 0.766], [-2.168, 2.168, 0.766], [-6.504, 4.336, 2.3], [2.168, 4.336, 2.3], [-2.168, 4.336, 2.3], [0.0, 4.336, 3.833], [-4.336, 4.336, 3.833], [0.0, 0.0, 3.833], [0.0, 6.504, 5.366], [-4.336, 6.504, 5.366], [0.0, 2.168, 5.366], [2.168, 2.165, 6.904], [-2.165, 2.17, 6.906], [-2.172, 6.498, 6.906], [-6.488, 4.332, 8.441], [2.148, 4.334, 8.44], [-2.17, 4.334, 8.45], [4.333, 4.332, 9.942], [-4.33, 4.265, 10.013], [-0.01, 4.404, 10.014], [-4.179, 6.507, 11.512], [-0.158, 2.157, 11.512], [-4.333, 2.166, 11.683], [-6.506, 6.498, 13.13], [-2.17, 4.332, 13.208], [-6.505, 3.366, 13.658], [2.174, 5.297, 13.652], [-5.016, 5.376, 16.206], [0.026, 0.066, 16.185], [0.781, 3.404, 16.224], [-1.6, 6.027, 16.408], [-2.713, 2.701, 16.415], [2.747, 2.796, 19.01], [-6.802, 3.734, 18.912], [0.19, 5.279, 19.098], [-0.705, 1.875, 18.997], [-3.416, 4.543, 19.147], [-0.044, 0.015, 21.744], [-5.319, 5.221, 21.826], [-2.524, 2.575, 21.651], [0.882, 3.467, 21.76], [-1.795, 6.179, 21.592]]}, "structure_relaxed_in_r2scan": {"lattice_angstrom": [[4.336, 4.336, 0.0], [-8.672, 4.336, 0.0], [-3.395, 0.652, 42.155]], "species": ["Tl", "Tl", "Tl", "Tl", "Tl", "Tl", "Tl", "Tl", "Sb", "Sb", "Sb", "Sb", "Ga", "Ga", "Ga", "Sb", "Sb", "Sb", "Ga", "Ga", "Ga", "Sb", "Sb", "Sb", "Ga", "Ga", "Ga", "Sb", "Sb", "Sb", "Ga", "Ga", "Ga", "Sb", "Sb", "Sb", "Ga", "Ga", "Ga", "Sb", "Sb", "Sb", "Ga", "Ga", "Ga", "Sb", "Sb", "Sb", "Ga", "Ga", "Ga", "Sb", "Sb", "Sb", "Ga", "Ga", "Ga", "Sb", "Sb", "Sb", "Sb", "Tl", "Tl", "Tl", "Tl", "Tl", "Tl", "Tl", "Tl", "Tl", "Tl", "Tl", "Tl", "Tl", "Tl", "Tl", "Tl", "Tl", "Tl"], "cartesian_positions_angstrom": [[-0.441, 0.523, -18.035], [0.536, 3.899, -18.021], [-2.149, 6.485, -17.754], [-5.534, 5.771, -17.728], [-3.117, 2.947, -17.797], [-7.497, 4.336, -15.177], [-1.208, 4.321, -15.17], [2.16, 4.323, -14.754], [-4.37, 4.339, -14.623], [0.003, 2.166, -13.189], [-4.324, 6.66, -13.023], [-0.003, 6.342, -13.027], [2.106, 2.178, -11.529], [-2.103, 2.157, -11.531], [-2.163, 6.502, -11.467], [2.169, 4.338, -9.97], [-2.167, 4.314, -9.966], [-6.502, 4.354, -9.968], [0.001, 4.336, -8.437], [4.337, 4.336, -8.438], [-4.336, 4.336, -8.434], [-4.332, 6.506, -6.9], [0.0, 2.168, -6.902], [-0.002, 6.503, -6.9], [-2.168, 2.168, -5.366], [-2.168, 6.504, -5.366], [2.168, 2.168, -5.366], [-2.168, 4.336, -3.833], [-6.504, 4.336, -3.833], [2.168, 4.336, -3.833], [4.336, 4.336, -2.3], [0.0, 4.336, -2.3], [-4.336, 4.336, -2.3], [0.0, 2.168, -0.766], [0.0, 6.504, -0.766], [-4.336, 6.504, -0.766], [-2.168, 6.504, 0.766], [2.168, 2.168, 0.766], [-2.168, 2.168, 0.766], [-6.504, 4.336, 2.3], [2.168, 4.336, 2.3], [-2.168, 4.336, 2.3], [0.0, 4.336, 3.833], [-4.336, 4.336, 3.833], [0.0, 0.0, 3.833], [0.0, 6.504, 5.366], [-4.336, 6.504, 5.366], [0.0, 2.168, 5.366], [2.167, 2.164, 6.9], [-2.171, 2.168, 6.902], [-2.168, 6.496, 6.901], [-6.498, 4.329, 8.435], [2.139, 4.332, 8.437], [-2.18, 4.332, 8.443], [4.325, 4.326, 9.93], [-4.345, 4.267, 9.999], [-0.022, 4.386, 10.001], [-4.207, 6.507, 11.494], [-0.177, 2.141, 11.492], [-4.357, 2.157, 11.653], [-6.533, 6.515, 13.107], [-2.167, 4.367, 13.217], [-6.542, 3.366, 13.641], [2.137, 5.363, 13.672], [-5.16, 5.304, 16.277], [-0.032, -0.046, 16.246], [0.771, 3.29, 16.314], [-1.717, 6.031, 16.474], [-2.66, 2.625, 16.584], [2.864, 2.943, 19.01], [-6.709, 3.847, 18.952], [0.196, 5.314, 19.107], [-0.612, 1.905, 19.034], [-3.29, 4.637, 19.072], [-0.125, -0.017, 21.746], [-5.292, 5.196, 21.72], [-2.624, 2.566, 21.535], [0.842, 3.366, 21.642], [-1.859, 6.206, 21.521]]}}, {"contact_face": "(0001)", "contact_strains_percent": [0.2, -3.6], "area_angstrom2": 94.0, "formula": "Ga40Sb45Tl51", "electron_barrier_eV": 0.51, "hole_barrier_eV": 0.03, "interface_energy_J_per_m2": 0.52, "rough_electron_barriers_at_the_semiconductors_upper_and_lower_faces_from_the_field_in_its_middle_eV": [0.56, 0.46], "k_mesh": [4, 2, 1], "largest_force_eV_per_angstrom": 0.051, "relaxation_settled": true, "thickest_mixed_layer_angstrom": 0.0, "contact_atoms": 51, "contact_atoms_over_3.6_angstrom_from_the_semiconductors": 37, "structure_from_the_learned_potential": {"lattice_angstrom": [[4.336, 4.336, 0.0], [-13.008, 8.672, 0.0], [-2.998, -0.774, 43.225]], "species": ["Tl", "Tl", "Tl", "Tl", "Tl", "Tl", "Tl", "Tl", "Tl", "Tl", "Tl", "Tl", "Tl", "Tl", "Tl", "Tl", "Tl", "Tl", "Sb", "Sb", "Sb", "Sb", "Sb", "Ga", "Ga", "Ga", "Ga", "Ga", "Sb", "Sb", "Sb", "Sb", "Sb", "Ga", "Ga", "Ga", "Ga", "Ga", "Sb", "Sb", "Sb", "Sb", "Sb", "Ga", "Ga", "Ga", "Ga", "Ga", "Sb", "Sb", "Sb", "Sb", "Sb", "Ga", "Ga", "Ga", "Ga", "Ga", "Sb", "Sb", "Sb", "Sb", "Sb", "Ga", "Ga", "Ga", "Ga", "Ga", "Sb", "Sb", "Sb", "Sb", "Sb", "Ga", "Ga", "Ga", "Ga", "Ga", "Sb", "Sb", "Sb", "Sb", "Sb", "Ga", "Ga", "Ga", "Ga", "Ga", "Sb", "Sb", "Sb", "Sb", "Sb", "Ga", "Ga", "Ga", "Ga", "Ga", "Sb", "Sb", "Sb", "Sb", "Sb", "Tl", "Tl", "Tl", "Tl", "Tl", "Tl", "Tl", "Tl", "Tl", "Tl", "Tl", "Tl", "Tl", "Tl", "Tl", "Tl", "Tl", "Tl", "Tl", "Tl", "Tl", "Tl", "Tl", "Tl", "Tl", "Tl", "Tl", "Tl", "Tl", "Tl", "Tl", "Tl", "Tl"], "cartesian_positions_angstrom": [[-6.784, 8.503, -18.887], [-1.07, 7.135, -18.79], [1.275, 4.613, -18.651], [-3.561, 9.599, -18.778], [-2.167, 3.668, -18.798], [0.232, 1.305, -18.44], [-10.205, 7.722, -18.56], [-4.479, 6.058, -18.43], [-9.132, 10.887, -18.257], [-0.983, 5.153, -16.042], [-2.974, 7.786, -15.976], [-5.816, 9.932, -15.934], [1.818, 2.927, -15.68], [-1.863, 1.895, -15.633], [-6.514, 6.638, -15.634], [-12.24, 8.408, -15.427], [-8.957, 8.793, -15.37], [-4.14, 4.301, -14.955], [-8.673, 10.848, -13.137], [-0.025, 2.848, -13.019], [-8.643, 5.839, -13.056], [-4.319, 7.152, -13.053], [0.002, 5.874, -13.039], [2.191, 2.262, -11.558], [-6.516, 10.747, -11.582], [-2.161, 6.509, -11.539], [-6.49, 6.502, -11.53], [-2.185, 2.179, -11.503], [-10.836, 8.67, -10.096], [-6.406, 4.333, -9.972], [-2.263, 4.355, -9.962], [2.249, 4.367, -9.935], [-6.58, 8.647, -9.951], [-4.329, 8.672, -8.506], [-0.007, 4.342, -8.496], [-8.74, 8.672, -8.436], [-12.931, 8.673, -8.432], [-4.339, 4.341, -8.34], [0.009, 2.183, -6.917], [-8.68, 6.491, -6.919], [-8.671, 10.839, -6.9], [-0.003, 6.476, -6.892], [-4.333, 6.541, -6.893], [-6.504, 10.84, -5.366], [-2.168, 6.504, -5.366], [-6.504, 6.504, -5.366], [2.168, 2.168, -5.366], [-2.168, 2.168, -5.366], [-10.84, 8.672, -3.833], [-2.168, 8.672, -3.833], [-6.504, 8.672, -3.833], [2.168, 4.336, -3.833], [-2.168, 4.336, -3.833], [-4.336, 8.672, -2.3], [0.0, 4.336, -2.3], [-4.336, 4.336, -2.3], [-8.672, 8.672, -2.3], [4.336, 4.336, -2.3], [-8.672, 6.504, -0.766], [0.0, 6.504, -0.766], [-4.336, 6.504, -0.766], [-8.672, 10.84, -0.766], [0.0, 2.168, -0.766], [-2.168, 6.504, 0.766], [2.168, 2.168, 0.766], [-2.168, 2.168, 0.766], [-6.504, 6.504, 0.766], [-6.504, 10.84, 0.766], [-2.168, 8.672, 2.3], [2.168, 4.336, 2.3], [-2.168, 4.336, 2.3], [-6.504, 8.672, 2.3], [-10.84, 8.672, 2.3], [0.0, 4.336, 3.833], [-8.672, 8.672, 3.833], [4.336, 4.336, 3.833], [-4.336, 4.336, 3.833], [-4.336, 8.672, 3.833], [0.0, 6.504, 5.366], [-8.672, 10.84, 5.366], [0.0, 2.168, 5.366], [-4.336, 6.504, 5.366], [-8.672, 6.504, 5.366], [2.169, 2.164, 6.906], [-6.506, 6.506, 6.905], [-6.505, 10.834, 6.914], [-2.166, 2.17, 6.913], [-2.171, 6.499, 6.915], [-2.178, 8.678, 8.438], [-6.516, 8.664, 8.449], [-10.843, 8.67, 8.438], [2.177, 4.33, 8.435], [-2.166, 4.333, 8.454], [0.02, 4.308, 9.988], [-4.352, 4.358, 9.987], [-8.671, 12.953, 9.999], [-4.342, 8.715, 10.0], [-8.689, 8.67, 10.01], [-0.002, 6.498, 11.522], [0.13, 2.148, 11.556], [-4.426, 6.514, 11.567], [-8.56, 10.823, 11.644], [-8.791, 6.506, 11.657], [-10.822, 8.642, 13.04], [-6.585, 8.617, 12.976], [2.269, 3.721, 13.209], [-6.544, 4.841, 13.119], [-2.123, 2.66, 13.417], [-2.202, 5.865, 13.426], [-4.923, 10.212, 15.459], [-3.817, 4.145, 15.982], [-0.269, 5.033, 16.012], [-7.637, 12.225, 16.048], [-8.464, 9.091, 15.867], [1.974, 2.498, 16.246], [-5.967, 6.782, 15.942], [-1.291, 1.574, 16.261], [-2.784, 7.591, 16.163], [0.683, 1.475, 19.146], [-8.953, 11.124, 18.959], [-1.769, 3.839, 18.833], [1.66, 4.795, 19.085], [-4.204, 6.218, 18.963], [-0.775, 7.145, 18.887], [-6.451, 8.799, 18.644], [-7.485, 5.405, 18.73], [-9.89, 7.777, 18.691], [2.044, 2.706, 21.99], [-7.552, 12.348, 21.736], [-0.389, 5.115, 21.723], [-1.296, 1.708, 21.956], [-2.754, 7.636, 21.598], [-3.686, 4.162, 21.686], [-5.155, 9.937, 21.564], [-6.189, 6.592, 21.761], [-8.526, 9.008, 21.513]]}, "structure_relaxed_in_r2scan": {"lattice_angstrom": [[4.336, 4.336, 0.0], [-13.008, 8.672, 0.0], [-2.998, -0.782, 43.012]], "species": ["Tl", "Tl", "Tl", "Tl", "Tl", "Tl", "Tl", "Tl", "Tl", "Tl", "Tl", "Tl", "Tl", "Tl", "Tl", "Tl", "Tl", "Tl", "Sb", "Sb", "Sb", "Sb", "Sb", "Ga", "Ga", "Ga", "Ga", "Ga", "Sb", "Sb", "Sb", "Sb", "Sb", "Ga", "Ga", "Ga", "Ga", "Ga", "Sb", "Sb", "Sb", "Sb", "Sb", "Ga", "Ga", "Ga", "Ga", "Ga", "Sb", "Sb", "Sb", "Sb", "Sb", "Ga", "Ga", "Ga", "Ga", "Ga", "Sb", "Sb", "Sb", "Sb", "Sb", "Ga", "Ga", "Ga", "Ga", "Ga", "Sb", "Sb", "Sb", "Sb", "Sb", "Ga", "Ga", "Ga", "Ga", "Ga", "Sb", "Sb", "Sb", "Sb", "Sb", "Ga", "Ga", "Ga", "Ga", "Ga", "Sb", "Sb", "Sb", "Sb", "Sb", "Ga", "Ga", "Ga", "Ga", "Ga", "Sb", "Sb", "Sb", "Sb", "Sb", "Tl", "Tl", "Tl", "Tl", "Tl", "Tl", "Tl", "Tl", "Tl", "Tl", "Tl", "Tl", "Tl", "Tl", "Tl", "Tl", "Tl", "Tl", "Tl", "Tl", "Tl", "Tl", "Tl", "Tl", "Tl", "Tl", "Tl", "Tl", "Tl", "Tl", "Tl", "Tl", "Tl"], "cartesian_positions_angstrom": [[-6.594, 8.564, -19.157], [-0.944, 7.132, -18.57], [1.435, 4.613, -18.789], [-3.38, 9.588, -18.822], [-1.921, 3.629, -18.83], [0.424, 1.218, -18.352], [-9.91, 7.71, -18.42], [-4.346, 6.051, -18.327], [-9.005, 10.841, -18.012], [-1.104, 5.082, -15.956], [-3.066, 7.814, -15.919], [-5.956, 9.814, -16.032], [1.692, 2.874, -15.747], [-1.958, 1.782, -15.772], [-6.641, 6.618, -15.933], [-12.234, 8.293, -15.424], [-9.078, 8.682, -15.119], [-4.265, 4.307, -14.898], [-8.689, 10.871, -13.086], [-0.058, 2.882, -13.012], [-8.686, 5.843, -13.048], [-4.352, 7.147, -13.02], [-0.023, 5.872, -12.974], [2.144, 2.283, -11.54], [-6.519, 10.744, -11.541], [-2.197, 6.522, -11.495], [-6.535, 6.5, -11.523], [-2.192, 2.186, -11.477], [-10.852, 8.679, -10.079], [-6.42, 4.347, -9.953], [-2.282, 4.356, -9.942], [2.243, 4.373, -9.916], [-6.596, 8.639, -9.937], [-4.342, 8.67, -8.502], [-0.018, 4.347, -8.495], [-8.754, 8.678, -8.428], [-12.937, 8.671, -8.419], [-4.353, 4.345, -8.322], [0.01, 2.187, -6.917], [-8.688, 6.491, -6.92], [-8.671, 10.84, -6.894], [-0.006, 6.473, -6.887], [-4.333, 6.547, -6.885], [-6.504, 10.84, -5.366], [-2.168, 6.504, -5.366], [-6.504, 6.504, -5.366], [2.168, 2.168, -5.366], [-2.168, 2.168, -5.366], [-10.84, 8.672, -3.833], [-2.168, 8.672, -3.833], [-6.504, 8.672, -3.833], [2.168, 4.336, -3.833], [-2.168, 4.336, -3.833], [-4.336, 8.672, -2.3], [0.0, 4.336, -2.3], [-4.336, 4.336, -2.3], [-8.672, 8.672, -2.3], [4.336, 4.336, -2.3], [-8.672, 6.504, -0.766], [0.0, 6.504, -0.766], [-4.336, 6.504, -0.766], [-8.672, 10.84, -0.766], [0.0, 2.168, -0.766], [-2.168, 6.504, 0.766], [2.168, 2.168, 0.766], [-2.168, 2.168, 0.766], [-6.504, 6.504, 0.766], [-6.504, 10.84, 0.766], [-2.168, 8.672, 2.3], [2.168, 4.336, 2.3], [-2.168, 4.336, 2.3], [-6.504, 8.672, 2.3], [-10.84, 8.672, 2.3], [0.0, 4.336, 3.833], [-8.672, 8.672, 3.833], [4.336, 4.336, 3.833], [-4.336, 4.336, 3.833], [-4.336, 8.672, 3.833], [0.0, 6.504, 5.366], [-8.672, 10.84, 5.366], [0.0, 2.168, 5.366], [-4.336, 6.504, 5.366], [-8.672, 6.504, 5.366], [2.172, 2.158, 6.903], [-6.504, 6.488, 6.9], [-6.503, 10.829, 6.907], [-2.167, 2.158, 6.908], [-2.17, 6.486, 6.912], [-2.168, 8.663, 8.439], [-6.509, 8.651, 8.434], [-10.828, 8.66, 8.44], [2.172, 4.318, 8.436], [-2.163, 4.316, 8.45], [0.011, 4.269, 9.998], [-4.341, 4.321, 9.995], [-8.664, 12.946, 9.981], [-4.342, 8.705, 9.98], [-8.662, 8.656, 10.01], [0.026, 6.462, 11.523], [0.118, 2.107, 11.574], [-4.392, 6.506, 11.541], [-8.502, 10.822, 11.619], [-8.768, 6.473, 11.656], [-10.724, 8.657, 13.028], [-6.531, 8.632, 12.986], [2.291, 3.669, 13.167], [-6.493, 4.969, 13.169], [-2.123, 2.677, 13.478], [-2.186, 6.003, 13.472], [-4.906, 10.29, 15.58], [-3.834, 4.198, 15.952], [-0.34, 5.086, 16.072], [-7.651, 12.282, 15.932], [-8.395, 9.245, 15.726], [1.843, 2.405, 16.296], [-5.993, 6.826, 16.017], [-1.44, 1.449, 16.337], [-2.796, 7.687, 16.242], [0.733, 1.575, 19.249], [-8.916, 11.284, 18.717], [-1.765, 3.85, 18.715], [1.687, 4.787, 19.13], [-4.14, 6.393, 19.012], [-0.753, 7.223, 18.863], [-6.371, 8.958, 18.467], [-7.371, 5.53, 18.845], [-9.881, 7.937, 18.395], [2.018, 2.597, 22.083], [-7.675, 12.262, 21.577], [-0.419, 5.11, 21.507], [-1.382, 1.675, 21.84], [-2.788, 7.65, 21.65], [-3.699, 4.228, 21.533], [-5.251, 9.931, 21.326], [-6.258, 6.567, 21.811], [-8.545, 8.99, 21.105]]}}], "notes_on_the_results": {"notes": ["in cells 1 and 2 the two interfaces together are rich in the semiconductor's anions, as the search could choose among a face's endings and add atoms; a real contact with fewer to draw on could have another barrier", "the search could add or remove atoms at the chemical potentials given, as if from a reservoir, and the interface energy includes what that gained; had the two crystals been their only source, with pure elements left over, the same cells would give 0.60 J/m², or less if those elements reacted in turn", "the calculated gap is 0.2 to 0.4 eV narrower than the measured one"]}, "run_times": ["structure search with the learned potential PET-MAD, 2 runs (79 to 136 atoms): 552 to 736 s each on 16 vCPUs (AMD EPYC).", "r²SCAN relaxation in our DFT code, 2 runs (79 to 136 atoms): 139 to 900 s each on 16 vCPUs (AMD EPYC, Intel Xeon).", "r²SCAN single point in our DFT code (79 atoms): 496 s on 16 vCPUs (AMD EPYC).", "r²SCAN single point in our DFT code (136 atoms): 120 s on 60 vCPUs (AMD EPYC)."]}